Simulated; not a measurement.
{"series": "Core levels after adsorption of SiMe3(OMe) on amorphous SiO₂", "what_changes": "how the surface is ended", "about": "These values are gathered from the members' own records, and the series may have further members that aren't given here. A pair of members is compared in the methods that have both. The methods disagree on it if two put it in opposite orders, each by more than any stated margin, and it's otherwise too close to tell if one is within that margin. Signs are counted likewise. A percentage is null where the mean size is within the margin. Agreement between methods doesn't show that they're right.", "quantities": [{"quantity": "Si 2p3/2 binding energy from the clean face's vacuum level, in eV", "methods_and_checks": ["Plane-wave PAW DFT in VASP 6.6.1, as the difference of total energies with and without a core hole, corrected on a surface for the hole's periodic images. Each functional takes the same structure, which r²SCAN+rVV10 in our DFT code relaxed, mostly from a learned potential's proposal. Each element's binding energies are tied to one measured line, so the functionals' agreement on their size shows little, and it's their changes between members that test them. The runs have a frozen core, and on our test molecules r²SCAN's 2p shifts of Al, Si, P and S were on average 6 to 7% larger than all-electron PySCF's, by up to 0.6 eV, and some metals' were off by as large a share or more. A small shift whose initial- and final-state parts nearly cancel can be off by a larger one. A member with unlike atoms of an element gives the sort that its note names. Unless the quantity names an element, that atom can be of another element from one member to the next, as the one that binds comes first. Outside metals each face has its own zero, its vacuum level, so a change of binding energy between faces includes that of their potentials, and spectra wouldn't show it as it stands. Members can differ in their site and coverage, and their own records have the known errors."], "members": [{"member": "amorphous SiO₂ with 4.1 OH per nm²", "note": "2p3/2 of Si in SiMe3(OMe) (which has no bond to the surface), bonded to O and 3 C; its sort is unchecked against measurements", "r²SCAN": 106.12, "HSE06": 106.13, "PBEsol": 106.05}, {"member": "dried amorphous SiO₂, with strained, exposed Si and 1.4 free OH per nm²", "note": "2p3/2 of Si in SiMe3(OMe), bonded to O and 3 C; its sort is unchecked against measurements", "r²SCAN": 107.83, "HSE06": 107.88, "PBEsol": 107.75}], "agreement": {"margin": 0.1, "all methods": {"on_each_member's_sign": {"agree": 2, "disagree": 0}, "on_each_pair's_order": {"agree": 1, "disagree": 0}}, "HSE06 against r²SCAN": {"on_each_member's_sign": {"agree": 2, "disagree": 0}, "on_each_pair's_order": {"agree": 1, "disagree": 0}, "mean_difference": 0.03, "mean_absolute_difference_as_percent_of_the_mean_size": 0.0, "mean_absolute_difference_in_changes_between_members_as_percent_of_their_mean_size": 2.3}, "PBEsol against r²SCAN": {"on_each_member's_sign": {"agree": 2, "disagree": 0}, "on_each_pair's_order": {"agree": 1, "disagree": 0}, "mean_difference": -0.075, "mean_absolute_difference_as_percent_of_the_mean_size": 0.1, "mean_absolute_difference_in_changes_between_members_as_percent_of_their_mean_size": 0.6}}}, {"quantity": "shift from free SiMe3(OMe)'s Si bonded to O and 3 C, in eV", "methods_and_checks": ["Plane-wave PAW DFT in VASP 6.6.1, as the difference of total energies with and without a core hole, corrected on a surface for the hole's periodic images. Each functional takes the same structure, which r²SCAN+rVV10 in our DFT code relaxed, mostly from a learned potential's proposal. Each element's binding energies are tied to one measured line, so the functionals' agreement on their size shows little, and it's their changes between members that test them. The runs have a frozen core, and on our test molecules r²SCAN's 2p shifts of Al, Si, P and S were on average 6 to 7% larger than all-electron PySCF's, by up to 0.6 eV, and some metals' were off by as large a share or more. A small shift whose initial- and final-state parts nearly cancel can be off by a larger one. A member with unlike atoms of an element gives the sort that its note names. Unless the quantity names an element, that atom can be of another element from one member to the next, as the one that binds comes first. Outside metals each face has its own zero, its vacuum level, so a change of binding energy between faces includes that of their potentials, and spectra wouldn't show it as it stands. Members can differ in their site and coverage, and their own records have the known errors."], "members": [{"member": "amorphous SiO₂ with 4.1 OH per nm²", "note": "2p3/2 of Si in SiMe3(OMe) (which has no bond to the surface), bonded to O and 3 C; counted from free SiMe3(OMe)'s Si bonded to O and 3 C; its sort is unchecked against measurements", "r²SCAN": -0.2, "HSE06": -0.21, "PBEsol": -0.25}, {"member": "dried amorphous SiO₂, with strained, exposed Si and 1.4 free OH per nm²", "note": "2p3/2 of Si in SiMe3(OMe), bonded to O and 3 C; counted from free SiMe3(OMe)'s Si bonded to O and 3 C; its sort is unchecked against measurements", "r²SCAN": 1.52, "HSE06": 1.54, "PBEsol": 1.45}], "agreement": {"margin": 0.1, "all methods": {"on_each_member's_sign": {"agree": 2, "disagree": 0}, "on_each_pair's_order": {"agree": 1, "disagree": 0}}, "HSE06 against r²SCAN": {"on_each_member's_sign": {"agree": 2, "disagree": 0}, "on_each_pair's_order": {"agree": 1, "disagree": 0}, "mean_difference": 0.005, "mean_absolute_difference_as_percent_of_the_mean_size": 1.7, "mean_absolute_difference_in_changes_between_members_as_percent_of_their_mean_size": 1.7}, "PBEsol against r²SCAN": {"on_each_member's_sign": {"agree": 2, "disagree": 0}, "on_each_pair's_order": {"agree": 1, "disagree": 0}, "mean_difference": -0.06, "mean_absolute_difference_as_percent_of_the_mean_size": 7.0, "mean_absolute_difference_in_changes_between_members_as_percent_of_their_mean_size": 1.2}}}, {"quantity": "O 1s binding energy from the clean face's vacuum level, in eV", "methods_and_checks": ["Plane-wave PAW DFT in VASP 6.6.1, as the difference of total energies with and without a core hole, corrected on a surface for the hole's periodic images. Each functional takes the same structure, which r²SCAN+rVV10 in our DFT code relaxed, mostly from a learned potential's proposal. Each element's binding energies are tied to one measured line, so the functionals' agreement on their size shows little, and it's their changes between members that test them. The runs have a frozen core, and on our test molecules r²SCAN's 2p shifts of Al, Si, P and S were on average 6 to 7% larger than all-electron PySCF's, by up to 0.6 eV, and some metals' were off by as large a share or more. A small shift whose initial- and final-state parts nearly cancel can be off by a larger one. A member with unlike atoms of an element gives the sort that its note names. Unless the quantity names an element, that atom can be of another element from one member to the next, as the one that binds comes first. Outside metals each face has its own zero, its vacuum level, so a change of binding energy between faces includes that of their potentials, and spectra wouldn't show it as it stands. Members can differ in their site and coverage, and their own records have the known errors."], "members": [{"member": "amorphous SiO₂ with 4.1 OH per nm²", "note": "1s of O in SiMe3(OMe) (which has no bond to the surface), bonded to C and Si; its sort is unchecked against measurements", "r²SCAN": 537.7, "HSE06": 537.65, "PBEsol": 537.74}, {"member": "dried amorphous SiO₂, with strained, exposed Si and 1.4 free OH per nm²", "note": "1s of O in SiMe3(OMe), bonded to C and Si, and to Si of the surface; its sort is unchecked against measurements", "r²SCAN": 540.06, "HSE06": 540.05, "PBEsol": 540.07}], "agreement": {"margin": 0.1, "all methods": {"on_each_member's_sign": {"agree": 2, "disagree": 0}, "on_each_pair's_order": {"agree": 1, "disagree": 0}}, "HSE06 against r²SCAN": {"on_each_member's_sign": {"agree": 2, "disagree": 0}, "on_each_pair's_order": {"agree": 1, "disagree": 0}, "mean_difference": -0.03, "mean_absolute_difference_as_percent_of_the_mean_size": 0.0, "mean_absolute_difference_in_changes_between_members_as_percent_of_their_mean_size": 1.7}, "PBEsol against r²SCAN": {"on_each_member's_sign": {"agree": 2, "disagree": 0}, "on_each_pair's_order": {"agree": 1, "disagree": 0}, "mean_difference": 0.025, "mean_absolute_difference_as_percent_of_the_mean_size": 0.0, "mean_absolute_difference_in_changes_between_members_as_percent_of_their_mean_size": 1.3}}}, {"quantity": "shift from free SiMe3(OMe)'s O bonded to C and Si, in eV", "methods_and_checks": ["Plane-wave PAW DFT in VASP 6.6.1, as the difference of total energies with and without a core hole, corrected on a surface for the hole's periodic images. Each functional takes the same structure, which r²SCAN+rVV10 in our DFT code relaxed, mostly from a learned potential's proposal. Each element's binding energies are tied to one measured line, so the functionals' agreement on their size shows little, and it's their changes between members that test them. The runs have a frozen core, and on our test molecules r²SCAN's 2p shifts of Al, Si, P and S were on average 6 to 7% larger than all-electron PySCF's, by up to 0.6 eV, and some metals' were off by as large a share or more. A small shift whose initial- and final-state parts nearly cancel can be off by a larger one. A member with unlike atoms of an element gives the sort that its note names. Unless the quantity names an element, that atom can be of another element from one member to the next, as the one that binds comes first. Outside metals each face has its own zero, its vacuum level, so a change of binding energy between faces includes that of their potentials, and spectra wouldn't show it as it stands. Members can differ in their site and coverage, and their own records have the known errors."], "members": [{"member": "amorphous SiO₂ with 4.1 OH per nm²", "note": "1s of O in SiMe3(OMe) (which has no bond to the surface), bonded to C and Si; counted from free SiMe3(OMe)'s O bonded to C and Si; its sort is unchecked against measurements", "r²SCAN": 0.12, "HSE06": 0.1, "PBEsol": 0.06}, {"member": "dried amorphous SiO₂, with strained, exposed Si and 1.4 free OH per nm²", "note": "1s of O in SiMe3(OMe), bonded to C and Si, and to Si of the surface; counted from free SiMe3(OMe)'s O bonded to C and Si; its sort is unchecked against measurements", "r²SCAN": 2.48, "HSE06": 2.5, "PBEsol": 2.39}], "agreement": {"margin": 0.1, "all methods": {"on_each_member's_sign": {"agree": 1, "disagree": 0, "too_close_to_tell": 1}, "on_each_pair's_order": {"agree": 1, "disagree": 0}}, "HSE06 against r²SCAN": {"on_each_member's_sign": {"agree": 1, "disagree": 0, "too_close_to_tell": 1}, "on_each_pair's_order": {"agree": 1, "disagree": 0}, "mean_difference": 0.0, "mean_absolute_difference_as_percent_of_the_mean_size": 1.5, "mean_absolute_difference_in_changes_between_members_as_percent_of_their_mean_size": 1.7}, "PBEsol against r²SCAN": {"on_each_member's_sign": {"agree": 1, "disagree": 0, "too_close_to_tell": 1}, "on_each_pair's_order": {"agree": 1, "disagree": 0}, "mean_difference": -0.075, "mean_absolute_difference_as_percent_of_the_mean_size": 5.8, "mean_absolute_difference_in_changes_between_members_as_percent_of_their_mean_size": 1.3}}}, {"quantity": "C 1s binding energy from the clean face's vacuum level, in eV", "methods_and_checks": ["Plane-wave PAW DFT in VASP 6.6.1, as the difference of total energies with and without a core hole, corrected on a surface for the hole's periodic images. Each functional takes the same structure, which r²SCAN+rVV10 in our DFT code relaxed, mostly from a learned potential's proposal. Each element's binding energies are tied to one measured line, so the functionals' agreement on their size shows little, and it's their changes between members that test them. The runs have a frozen core, and on our test molecules r²SCAN's 2p shifts of Al, Si, P and S were on average 6 to 7% larger than all-electron PySCF's, by up to 0.6 eV, and some metals' were off by as large a share or more. A small shift whose initial- and final-state parts nearly cancel can be off by a larger one. A member with unlike atoms of an element gives the sort that its note names. Unless the quantity names an element, that atom can be of another element from one member to the next, as the one that binds comes first. Outside metals each face has its own zero, its vacuum level, so a change of binding energy between faces includes that of their potentials, and spectra wouldn't show it as it stands. Members can differ in their site and coverage, and their own records have the known errors."], "members": [{"member": "amorphous SiO₂ with 4.1 OH per nm²", "note": "1s of C in SiMe3(OMe) (which has no bond to the surface), bonded to 3 H and Si; its sort is unchecked against measurements", "r²SCAN": 289.41, "HSE06": 289.43, "PBEsol": 289.43}, {"member": "dried amorphous SiO₂, with strained, exposed Si and 1.4 free OH per nm²", "note": "1s of C in SiMe3(OMe), bonded to 3 H and Si; its sort is unchecked against measurements", "r²SCAN": 290.66, "HSE06": 290.7, "PBEsol": 290.65}], "agreement": {"margin": 0.1, "all methods": {"on_each_member's_sign": {"agree": 2, "disagree": 0}, "on_each_pair's_order": {"agree": 1, "disagree": 0}}, "HSE06 against r²SCAN": {"on_each_member's_sign": {"agree": 2, "disagree": 0}, "on_each_pair's_order": {"agree": 1, "disagree": 0}, "mean_difference": 0.03, "mean_absolute_difference_as_percent_of_the_mean_size": 0.0, "mean_absolute_difference_in_changes_between_members_as_percent_of_their_mean_size": 1.6}, "PBEsol against r²SCAN": {"on_each_member's_sign": {"agree": 2, "disagree": 0}, "on_each_pair's_order": {"agree": 1, "disagree": 0}, "mean_difference": 0.005, "mean_absolute_difference_as_percent_of_the_mean_size": 0.0, "mean_absolute_difference_in_changes_between_members_as_percent_of_their_mean_size": 2.4}}}, {"quantity": "shift from free SiMe3(OMe)'s C bonded to 3 H and Si, in eV", "methods_and_checks": ["Plane-wave PAW DFT in VASP 6.6.1, as the difference of total energies with and without a core hole, corrected on a surface for the hole's periodic images. Each functional takes the same structure, which r²SCAN+rVV10 in our DFT code relaxed, mostly from a learned potential's proposal. Each element's binding energies are tied to one measured line, so the functionals' agreement on their size shows little, and it's their changes between members that test them. The runs have a frozen core, and on our test molecules r²SCAN's 2p shifts of Al, Si, P and S were on average 6 to 7% larger than all-electron PySCF's, by up to 0.6 eV, and some metals' were off by as large a share or more. A small shift whose initial- and final-state parts nearly cancel can be off by a larger one. A member with unlike atoms of an element gives the sort that its note names. Unless the quantity names an element, that atom can be of another element from one member to the next, as the one that binds comes first. Outside metals each face has its own zero, its vacuum level, so a change of binding energy between faces includes that of their potentials, and spectra wouldn't show it as it stands. Members can differ in their site and coverage, and their own records have the known errors."], "members": [{"member": "amorphous SiO₂ with 4.1 OH per nm²", "note": "1s of C in SiMe3(OMe) (which has no bond to the surface), bonded to 3 H and Si; counted from free SiMe3(OMe)'s C bonded to 3 H and Si; its sort is unchecked against measurements", "r²SCAN": -0.4, "HSE06": -0.4, "PBEsol": -0.44}, {"member": "dried amorphous SiO₂, with strained, exposed Si and 1.4 free OH per nm²", "note": "1s of C in SiMe3(OMe), bonded to 3 H and Si; counted from free SiMe3(OMe)'s C bonded to 3 H and Si; its sort is unchecked against measurements", "r²SCAN": 0.85, "HSE06": 0.87, "PBEsol": 0.79}], "agreement": {"margin": 0.1, "all methods": {"on_each_member's_sign": {"agree": 2, "disagree": 0}, "on_each_pair's_order": {"agree": 1, "disagree": 0}}, "HSE06 against r²SCAN": {"on_each_member's_sign": {"agree": 2, "disagree": 0}, "on_each_pair's_order": {"agree": 1, "disagree": 0}, "mean_difference": 0.01, "mean_absolute_difference_as_percent_of_the_mean_size": 1.6, "mean_absolute_difference_in_changes_between_members_as_percent_of_their_mean_size": 1.6}, "PBEsol against r²SCAN": {"on_each_member's_sign": {"agree": 2, "disagree": 0}, "on_each_pair's_order": {"agree": 1, "disagree": 0}, "mean_difference": -0.05, "mean_absolute_difference_as_percent_of_the_mean_size": 8.0, "mean_absolute_difference_in_changes_between_members_as_percent_of_their_mean_size": 1.6}}}, {"quantity": "shift from free SiMe3(OMe)'s C bonded to 3 H and O, in eV", "methods_and_checks": ["Plane-wave PAW DFT in VASP 6.6.1, as the difference of total energies with and without a core hole, corrected on a surface for the hole's periodic images. Each functional takes the same structure, which r²SCAN+rVV10 in our DFT code relaxed, mostly from a learned potential's proposal. Each element's binding energies are tied to one measured line, so the functionals' agreement on their size shows little, and it's their changes between members that test them. The runs have a frozen core, and on our test molecules r²SCAN's 2p shifts of Al, Si, P and S were on average 6 to 7% larger than all-electron PySCF's, by up to 0.6 eV, and some metals' were off by as large a share or more. A small shift whose initial- and final-state parts nearly cancel can be off by a larger one. A member with unlike atoms of an element gives the sort that its note names. Unless the quantity names an element, that atom can be of another element from one member to the next, as the one that binds comes first. Outside metals each face has its own zero, its vacuum level, so a change of binding energy between faces includes that of their potentials, and spectra wouldn't show it as it stands. Members can differ in their site and coverage, and their own records have the known errors."], "members": [{"member": "amorphous SiO₂ with 4.1 OH per nm²", "note": "1s of C in SiMe3(OMe) (which has no bond to the surface), bonded to 3 H and O; counted from free SiMe3(OMe)'s C bonded to 3 H and O; its sort is unchecked against measurements", "r²SCAN": -0.39, "HSE06": -0.39, "PBEsol": -0.45}, {"member": "dried amorphous SiO₂, with strained, exposed Si and 1.4 free OH per nm²", "note": "1s of C in SiMe3(OMe), bonded to 3 H and O; counted from free SiMe3(OMe)'s C bonded to 3 H and O; its sort is unchecked against measurements", "r²SCAN": 1.06, "HSE06": 1.11, "PBEsol": 0.98}], "agreement": {"margin": 0.1, "all methods": {"on_each_member's_sign": {"agree": 2, "disagree": 0}, "on_each_pair's_order": {"agree": 1, "disagree": 0}}, "HSE06 against r²SCAN": {"on_each_member's_sign": {"agree": 2, "disagree": 0}, "on_each_pair's_order": {"agree": 1, "disagree": 0}, "mean_difference": 0.025, "mean_absolute_difference_as_percent_of_the_mean_size": 3.4, "mean_absolute_difference_in_changes_between_members_as_percent_of_their_mean_size": 3.4}, "PBEsol against r²SCAN": {"on_each_member's_sign": {"agree": 2, "disagree": 0}, "on_each_pair's_order": {"agree": 1, "disagree": 0}, "mean_difference": -0.07, "mean_absolute_difference_as_percent_of_the_mean_size": 9.7, "mean_absolute_difference_in_changes_between_members_as_percent_of_their_mean_size": 1.4}}}]}